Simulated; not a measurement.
{"formula": "Cs2Ni3F8", "space_group": "C2/m", "property": "magnetic ordering temperature, exchange couplings and magnons", "method": {"name": "r²SCAN+U (U = 2.4 eV on Ni) fit to collinear orders' energies, with a classical Monte Carlo", "program": "The DFT code and UppASD 6.0.2", "known_error": "On oxides and fluorides with a U it was mostly too low, and came within a quarter of the measured ordering temperature for 7 of 9 in our first test but only 1 of 11 in a second, where it gave 0.1 to 2 times the measured one, and it was far too high for a ferromagnetic iodide."}, "notes": ["These values belong to the calculated collinear order, which may well not be the real one, and another order would have others.", "The couplings are from the energies of collinear orders, with the relaxed crystal held. 22 runs were made, in cells of up to 26 atoms. The k-meshes have 24 to 48 points.", "The model leaves out anisotropy, which can hold a collinear order against a small gain.", "The Curie–Weiss temperature is much rougher than an ordering temperature, and can have the wrong sign where couplings compete.", "A coupling's neighbours are the number of such pairs that an atom of its first site has, on average.", "With the same couplings, quantum spins S would have mean-field and Curie–Weiss temperatures (S + 1)/S times as large as these classical ones.", "With a U the couplings and magnons may still be too strong. Classical spins order too low, which can hide that in the temperature.", "An element's sites are numbered as they come in the structure.", "The remaining notes are on the crystal's structure and ground state.", "In our tests on five chlorides and bromides, the gap in r²SCAN with a U was up to 1.5 eV too narrow. We have tested no fluoride, whose gap may be several eV too narrow.", "r²SCAN+U can choose the wrong magnetic order, or give one to a crystal that really has none."], "caution": "Some of these results are doubtful; see the notes after them.", "structure": {"cell": {"a": 13.901, "b": 6.248, "c": 5.392, "beta": 107.94}, "sites": [["Cs", "4i", 0.2735, 0, 0.8141], ["Ni", "2a", 0, 0, 0], ["Ni", "4h", 0, 0.2547, 0.5], ["F", "4i", 0.0796, 0, 0.3959], ["F", "4i", 0.4111, 0, 0.5293], ["F", "8j", 0.0786, 0.219, 0.8752]], "relaxed_in": "r²SCAN+U (U = 2.4 eV on Ni)", "starting_structure": "a calculated one from the Alexandria database"}, "values": {"curie_temperature_K": null, "mean_field_temperature_K": null, "curie_weiss_temperature_K": 1.1, "model_keeps_the_order": false, "magnon_bandwidth_meV": null, "mean_spins_with_what_they_induce_μB": {"Ni1": 2.0, "Ni2": 2.0}, "chief_couplings": [{"pair": "Ni2–Ni2", "distance_Å": 3.07, "neighbours": 1, "spins": "parallel", "J_meV": 1.16}, {"pair": "Ni2–Ni2", "distance_Å": 3.18, "neighbours": 1, "spins": "parallel", "J_meV": 0.19}, {"pair": "Ni2–Ni2", "distance_Å": 5.39, "neighbours": 2, "spins": "parallel", "J_meV": 0.0}, {"pair": "Ni2–Ni2", "distance_Å": 6.25, "neighbours": 2, "spins": "parallel", "J_meV": -0.1}, {"pair": "Ni2–Ni2", "distance_Å": 6.25, "neighbours": 2, "spins": "parallel", "J_meV": -0.06}, {"pair": "Ni2–Ni2", "distance_Å": 6.95, "neighbours": 2, "spins": "parallel", "J_meV": 0.0}, {"pair": "Ni2–Ni2", "distance_Å": 7.37, "neighbours": 2, "spins": "parallel", "J_meV": 0.0}, {"pair": "Ni1–Ni2", "distance_Å": 3.13, "neighbours": 4, "spins": "opposed", "J_meV": -0.13}, {"pair": "Ni1–Ni2", "distance_Å": 5.38, "neighbours": 4, "spins": "opposed", "J_meV": -0.01}, {"pair": "Ni1–Ni2", "distance_Å": 6.81, "neighbours": 4, "spins": "opposed", "J_meV": 0.0}, {"pair": "Ni1–Ni1", "distance_Å": 5.39, "neighbours": 2, "spins": "parallel", "J_meV": 0.01}, {"pair": "Ni1–Ni1", "distance_Å": 6.25, "neighbours": 2, "spins": "parallel", "J_meV": -0.01}]}, "ground_state": {"method": "r²SCAN+U", "program": "dft", "energy_above_hull_meV_per_atom": 50, "magnetic_order": "ferrimagnetic", "kind_of_order_is_decided_in_this_method": false}, "notes_on_the_results": {"notes": ["They are fitted to E = −Σ J e·e over pairs of unit vectors, so a positive J favours parallel spins. There are 13 couplings, out to 7.4 Å, which take in those of longer bonds. Of the couplings, 1 is too small to tell from none, and taken as none. The fit misses the energies by 0.00 meV per spin, where those energies span 1.1 meV per spin.", "All of one atom's couplings add up to: Ni1 +0.61, Ni2 +1.33 meV. In such a sum each counts as positive where it favours this order. In the model, parallel spins lie 0.40 meV per spin above this order, with the structure held.", "Cooled in UppASD, the model ends in a spiral or canted state, 0.01 meV per spin below this order. That gain is 1.6% of the cooled state's energy. In that state the Ni1–Ni2 pairs at 3.13 Å that are opposed in this order have a mean cosine of −0.74, and the Ni2–Ni2 pairs at 6.25 Å that are parallel in this order have a mean cosine of +0.55.", "In a classical Monte Carlo (UppASD) the cooled state orders at 0.32 K, against 5.5 K in mean field. Since that state isn't the collinear order that was calculated, neither of its temperatures is given as a value. In one direction its order has next to no stiffness, since its layers or chains are hardly coupled or since couplings cancel, and a lone layer or chain of such spins never quite orders. So the Monte Carlo's figure is only an estimate: the temperature at which the order spreads across the finite sample that was simulated, or across one of its layers. Whether and where the real crystal orders would depend on its anisotropy and on quantum fluctuations, which are left out. In a ferrimagnet the Curie–Weiss temperature describes only the susceptibility far above the transition, and says little about the transition itself.", "The remaining notes are on the crystal's structure and ground state.", "The magnetic order is undecided, since the lowest states are too close to rank with confidence."]}, "run_times": {"this_property": ["r²SCAN+U single point, 3 runs (13 atoms, 48 k-points, spin-polarised): 29 to 39 s each on 4 vCPUs (Intel Xeon), summing to 97 s.", "r²SCAN+U single point, 19 runs (26 atoms, spin-polarised): from 6 s (24 k-points) to 26 s (30 k-points) on 16 vCPUs, summing to 4.6 min.", "UppASD, classical Heisenberg Monte Carlo temperature scan with the model's ground state (3 spins and 26 couplings per cell, supercells of some thousands of spins): 62 s on 16 vCPUs (AMD EPYC).", "Together these used 97 vCPU-minutes."]}}